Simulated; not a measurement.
{"fragment": "AlI", "formula": "AlI", "covered_by": "Al*, 24 in the cell, or 17.2 a nm²", "face": "Al₃Ta(110)", "about": "Part of a network of reactions for the thermal atomic layer deposition of Al3Ta on itself. The slab was cut from the crystal at rev-vdW-DF2's lattice (a = 3.846, c = 8.550 Å), and is 8.1 Å thick, with its lowest 57% of atoms held and Al outermost. In rev-vdW-DF2 it had the lowest surface energy of 23 endings of 9 low-index faces that aren't polar, each in its smallest cell, at chemical potentials midway between those of the film's equilibria with its two neighbouring solids. In rev-vdW-DF2's tests of this slab with Cl, CO and an adatom, a finer k-mesh than the energies' moved an energy of adsorption by up to 0.01 eV (0.7%), a wider cell (where the site was the same) by 0.01 eV (0.6%), and more held layers by 0.04 eV (2.3%), where the percentages are of those energies' mean size.", "method": "Plane-wave PAW DFT in our DFT code. rev-vdW-DF2 made the structures and vibrations, from starts that learned potentials proposed, and r²SCAN+rVV10, optB88-vdW and RPBE are single points on those structures. optB88-vdW is close kin to rev-vdW-DF2, so their agreement shows little. RPBE has no dispersion, so it binds large fragments too weakly, to the slab and to each other. A star marks what is adsorbed. Energies are electronic, with no zero-point energy unless they say so. PET-MAD ran with D3 dispersion. The slab is Al66Ta18, with its lowest 48 atoms held, in a cell of 1.40 nm² by 27.5 Å, with a dipole correction. Its k-mesh is 2×2 shifted for structures and 3×3 for energies, which are extrapolated from a Gaussian smearing of 0.2 eV. Each energy had a search for lower electronic states. rev-vdW-DF2's also tested for a magnet, and the other methods have spin only where it found one. In a bond or a structure the slab's atoms are marked (s) and the layer's (l), and z is from the slab's highest atom under the layer alone. Atoms count as bonded within 1.22 times the sum of their covalent radii plus 0.1 Å, and hollows of different stacking aren't told apart. Wavenumbers are with the slab held still, so by the reduced mass the stretch of a bond to one of its atoms is too low, by up to about half where that atom is much the lighter. The layer is held still too, so the stretch of a heavy atom's bond to one of its light atoms can be several times too low. The layer serves as the surface. Its atoms stay near their places in the lowest arrangement found in which all touch the slab, and none of the slab's moves by over about 1.8 Å. Each energy is taken against that layer alone. Whatever the equation names is added to the whole layer. Whether such a layer would form, or last at a process's temperature, isn't tested here.", "the_layer_alone_in_rev-vdW-DF2": {"copies_by_their_bonds": {"Al to 1 Al": 12, "Al to 5 Al": 6, "Al to 4 Al and 1 Ta": 6}, "contacts_of_bonding_length_between_copies": {"Al–Al": 72}}, "known_errors": ["Against 9 binding energies of H, O and small molecules on Ru, Rh and Ir, derived from measurements, the mean absolute error was 0.33 eV (29% of the mean size) in rev-vdW-DF2, 0.49 (43%) in r²SCAN+rVV10, 0.33 (29%) in optB88-vdW and 0.29 (25%) in RPBE. In rev-vdW-DF2, all of them were too strong. RPBE's error is mostly that of NH₃ and two alkanes, which it binds too weakly or not at all. In rev-vdW-DF2, 7 differences between them of over 0.2 eV (0.61 on average) were 25% off, and 100% had the right sign. So rev-vdW-DF2 missed our pass mark (0.2 eV and 25%, with differences under 50% off and 85% right in sign). Trends between faces are barely tested. No measured case had a halogen, a precursor or a large ligand, or was on Mo or a compound.", "In all 26 whole reactions that were checked against tabulated enthalpies (of metal halides, carbonyls and RuO₄), all four methods put the way from the gaseous precursor to the film too far uphill, by a mean 1.6 to 1.9 eV a molecule (47% to 57% of the mean size). Their spread doesn't show this error, and how it's shared among the steps is unknown.", "That check is of clean faces. Among spectators only two values were checked, water's binding among O on Ru and CO's barrier to burning among O on Rh (with 0.44 of a layer, against the measured 0.5), and the mean absolute error was 0.18 eV (20% of the mean size) in rev-vdW-DF2, 0.33 (37%) in r²SCAN+rVV10, 0.18 (21%) in optB88-vdW and 0.27 (30%) in RPBE. These are too few for a pass.", "A lower arrangement may exist. A fragment that is no step's reactant has seldom had such a start.", "Of 161 random states and tops on covered faces, a search twice as long from another seed found one lower by over 0.1 eV for 29 (18%), by 1.12 eV at most, and only a higher one for 25. It found one for 1 of the 2 that had none.", "In 14 random cases with no spin in the narrower cells, VASP's r²SCAN+rVV10 gave the saddles' heights over their two ends within 0.008 eV of this program's on average (1.0% of their mean size), and 0.04 eV at worst."], "search": "The learned potential PET-MAD relaxed 40 starts, and then 16 changes to the lowest. Another learned potential relaxed the lowest again, with more starts. DFT relaxed 3 of the proposed structures.", "reaction": "AlI(g) → AlI*", "its_energy_eV": {"covered": {"rev-vdW-DF2": -1.75, "r²SCAN+rVV10": -2.23, "optB88-vdW": -1.66, "RPBE": -1.46, "range": "0.77 eV, 43% of their mean size (0.57 eV without RPBE)", "signs": "agree"}}, "in_rev-vdW-DF2": {"bonded": "Al to 5 Al", "bonds_to_the_slab_Å": {"Al1–Al(l)": [2.69, 2.78, 2.79, 2.81, 2.82]}, "own_bonds_Å": {"Al1–I2": 2.53}, "bader_charge_e": -0.21, "bader_charges_e": {"Al1": 0.48, "I2": -0.69}, "work_function_eV": {"the_layer_alone": 4.35, "with_it": 4.67}, "wavenumbers_cm-1": "9 22 75 105 186 358", "structure_Å": "Al1 0.00 0.00 4.00; I2 -0.41 0.00 6.49; Al(l) 1.40 -2.07 2.78; Al(l) -0.01 0.00 1.30; Al(l) 1.40 2.06 2.78; Al(l) -1.40 -2.10 2.76; Al(l) -1.40 2.11 2.75"}, "notes": ["So that value says nothing of the layer's effect, and isn't given."], "run_times": ["a search for a fragment's layers with the learned potential PET-MAD (114 atoms): 2,377 s on 16 vCPUs (AMD EPYC).", "anneals by molecular dynamics, and relaxations with a learned potential, and not DFT (108 atoms): 143 s on one shared H100.", "relaxations with a learned potential, and not DFT, 2 runs (108 to 110 atoms): 1 to 3 s each on one shared H100.", "rev-vdW-DF2 relaxation of a slab in our DFT code, 5 runs (108 to 110 atoms): 69 to 120 s each on 16 vCPUs (AMD EPYC, Intel Xeon).", "rev-vdW-DF2 single point on a slab in our DFT code, with a search for lower electronic states, 4 runs (108 to 110 atoms): 64 to 701 s each on 16 vCPUs (AMD EPYC, Intel Xeon).", "a search for a fragment's poses with the learned potential PET-MAD (110 atoms): 204 s on 16 vCPUs (Intel Xeon).", "r²SCAN+rVV10 single point on a slab in our DFT code, with a search for lower electronic states, 2 runs (108 to 110 atoms): 146 to 308 s each on 16 vCPUs (AMD EPYC, Intel Xeon).", "optB88-vdW single point on a slab in our DFT code, with a search for lower electronic states, 2 runs (108 to 110 atoms): 44 to 74 s each on 16 vCPUs (AMD EPYC, Intel Xeon).", "RPBE single point on a slab in our DFT code, with a search for lower electronic states, 2 runs (108 to 110 atoms): 46 to 95 s each on 16 vCPUs (AMD EPYC, Intel Xeon).", "rev-vdW-DF2 force constants of an adsorbate by finite differences in our DFT code (110 atoms): 170 s on 16 vCPUs (AMD EPYC)."]}